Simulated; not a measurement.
{"formula": "TiTa3", "space_group": "Fm-3m", "property": "magnetic ground state among collinear orders", "method": {"name": "r²SCAN", "program": "dft", "known_error": "On metals with no moment on V to Ni or in an f shell in our tests, it told rightly whether a magnet has a net moment or is an antiferromagnet in 4 of 7, gave moments to 7 of 18 that have no magnetic order, and made weak magnets' moments several times too large. Its competing phases and elements may have used any of our builds. Put on one zero, their energies agreed within 0.13 meV per atom in nine of ten, but about one magnetic run in fifty ended in another state."}, "notes": ["The moments are spins alone, and a site's is that within a sphere whose radius is about 0.4 of its atom's shortest bond.", "A label such as Ta1 counts that element's sites, in the structure's order.", "The values with spin–orbit coupling rest on a further run, with no atom moved and the spins started along c. All the others leave it out.", "The polarisation is averaged over about 0.1 eV.", "r²SCAN can give a metal moments that are too large, or that the real one lacks, and can choose the wrong order."], "caution": "Some of these results are doubtful; see the notes after them.", "values": {"magnetic_order": "ferromagnetic", "kind_of_order_is_decided_in_this_method": true, "net_moment_μB_per_formula_unit": 1.16, "magnetisation_T": 0.19, "site_moments_μB": {"Ti": 0.74, "Ta1": -0.21, "Ta2": 0.15}, "spin_polarisation_at_fermi_level_percent": 3, "with_spin_orbit": {"sizes_of_spin_moments_μB": {"Ti": 0.75, "Ta": 0.17}, "net_spin_moment_μB_per_formula_unit": 1.15}, "without_it_on_the_same_k_points": {"sizes_of_spin_moments_μB": {"Ti": 0.76, "Ta": 0.17}, "net_spin_moment_μB_per_formula_unit": 1.18}, "list_of_orders": [{"order": "parallel spins", "energy_meV_per_magnetic_atom": 0}, {"order": "spins opposed in 1/4 of the Ti–Ti pairs at 4.66 Å (0.6 μB on Ti)", "energy_meV_per_magnetic_atom": 15.1}, {"order": "spins opposed in half of the Ti–Ti pairs at 4.66 Å (0.3 μB on Ti)", "energy_meV_per_magnetic_atom": 27}, {"order": "spins opposed in 2/3 of the Ti–Ti pairs at 4.66 Å (0.3 μB on Ti)", "energy_meV_per_magnetic_atom": 54}]}, "structure": {"cell": {"a": 6.587}, "sites": [["Ti", "4a", 0, 0, 0], ["Ta", "4b", 0.5, 0.5, 0.5], ["Ta", "8c", 0.25, 0.25, 0.25]], "relaxed_in": "r²SCAN", "starting_structure": "a calculated one from the Open Quantum Materials Database"}, "ground_state": {"method": "r²SCAN", "program": "dft", "energy_above_hull_meV_per_atom": 62}, "notes_on_the_results": {"notes": ["By their coarse meshes of k-points, the list's energies can be several meV off.", "This is the lowest state found from six collinear starts. The list's distances and energies, per Ti, are from rougher runs with fewer k-points, on the structure relaxed from parallel spins. With the two compared states relaxed and with the full k-points, the best other state of short period (spins opposed in half of the pairs at 4.66 Å) lies 30 meV per Ti higher. An order that turns over less often, as with two layers up and two down, or unevenly, as with one spin in four, lies closer to parallel spins, at +15.1 meV per Ti with the full k-points, but isn't counted as the best other state. The list leaves out the state without moments, which lies at +56."]}}